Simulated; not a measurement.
{"formula": "Cs3ZnH5", "space_group": "I4/mcm", "property": "point defect", "of": {"defect": "In on Zn's site"}, "method": {"name": "HSE06 supercell at one k-point, with the atoms held where r²SCAN left them after a search in PBEsol, and corrected for its size", "program": "VASP 6.6.1, with our DFT code for the band gap and the permittivities, and pydefect 0.10.1 for the correction"}, "notes": ["Charges from +1 to −1 were calculated, in a supercell of 72 atoms whose images lie 11.7 Å apart. There, at one mean-value k-point, away from Γ, VASP relaxed eleven defect structures with PBEsol, and then, with r²SCAN, the best at each charge that the defect held. A relaxation stops, often at its first step in the second functional, once it is predicted to gain under 4 meV more in the first or 8 meV in the second, and that gain is counted. One that runs out of steps may have up to 50 meV left. The size correction (after Kumagai and Oba) uses a static permittivity of 8.0 to 8.6 by axis.", "Only the nearest neighbours are listed, so longer bonds may be left out.", "The remaining notes are on the crystal's structure and ground state.", "The gap in r²SCAN is typically 20 to 30% too narrow, by our tests."], "caution": "Some of these results are doubtful; see the notes after them.", "values": {"host_band_gap_eV": 3.71, "stable_charges": [1, -1], "further_charges_may_be_stable": true, "transition_levels": [{"charges": "+1/-1", "above_valence_band_eV": 2.76, "below_conduction_band_eV": 0.94}]}, "structure": {"cell": {"a": 8.246, "c": 12.206}, "sites": [["Cs", "4a", 0, 0, 0.25], ["Cs", "8h", 0.1781, 0.6781, 0], ["Zn", "4b", 0, 0.5, 0.25], ["H", "4c", 0, 0, 0], ["H", "16l", 0.1149, 0.6149, 0.3297]], "relaxed_in": "r²SCAN", "starting_structure": "a calculated one from the Materials Project"}, "ground_state": {"method": "r²SCAN", "program": "our DFT code", "energy_above_hull_meV_per_atom": 0, "magnetic_order": "none"}, "notes_on_the_results": {"notes": ["VASP then ran HSE06 on three of the defect's structures and on the perfect cell, with the atoms held. Those are the states that were stable in r²SCAN or might become so, and the hybrid hasn't tested any other charge. The valence-band top is the perfect cell's highest level, moved by r²SCAN's step from its k-point to the true top, and the gap of 3.7 eV is HSE06's by our DFT code.", "As the Fermi level rises through the gap, the defect's charge goes from +1 to −1. (+1/−1) lies 2.76 eV above the valence-band top and 0.94 eV below the conduction-band bottom. It takes more than one electron at once, but there the charge 0 lies 0.07 eV higher, so near that a negative U isn't shown.", "Counting from the valence-band top, the study from r²SCAN's energies, in the same gap, has (+1/−1) at 2.67 eV.", "At a charge of +1, it has 4 H at 1.75 Å, where Zn had 4 H at 1.66 Å. At a charge of −1, it has 4 H at 1.92 to 2.17 Å, where Zn had 4 H at 1.66 Å, and lies 0.6 Å off the site, and 2 H atoms have moved 1.0 Å off their sites.", "HSE06 often makes so wide a gap too narrow, by a few tenths of an eV or, in the widest, by over 2 eV, so levels may lie further from one edge or both than is given, and one just inside the true gap may be missed."], "on_the_method": {"known_error": "Twenty donors' levels were 0.13 eV from measured ones on average, but the eight deeper than 0.1 eV were 0.3 off and the worst 1.2."}}, "run_times": {"this_property": ["Our DFT code, r²SCAN single point (18 atoms, 3×3×3 k-mesh): 7 s on 4 vCPUs (AMD EPYC).", "Our DFT code, HSE06 single point (18 atoms, 16 k-points): 36 s on 16 vCPUs (AMD EPYC).", "Our DFT code, r²SCAN single point with band energies (18 atoms, 75 k-points, bands at 4 k-points): 10 s on 4 vCPUs (AMD EPYC).", "Our DFT code, r²SCAN DFPT Γ-point phonons, permittivity and Born charges with their ground state (18 atoms, 3×3×3 k-mesh, further k-points of its own for the field's response): 28 s on 16 vCPUs (AMD EPYC).", "pydefect, finite-size charge corrections, 12 runs: 2 s each on 4 vCPUs (AMD EPYC), summing to 24 s.", "Its runs, timed or not, include those on the perfect crystal, and the semilocal search for the defect's structures."]}}